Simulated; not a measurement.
{"material": "amorphous In₅₂Sn₄₈ oxide", "nominal_atomic_percent": {"In": 18.98, "O": 63.5, "Sn": 17.52}, "how_its_cells_were_made": "The learned potential PET-MAD-S 1.6 cooled 6 melts of about 100 atoms (starting temperature 3300 to 3900 K) at 74 to 87 K/ps, with its pressure corrected to DFT's, to 45% of their starting temperature, and then to 300 K in a few ps. VASP, in r²SCAN+rVV10 without spin, then relaxed each glass's atoms and volume at 0 K. Springs kept the hot anions from pairing. So fast a quench leaves more disorder than a real glass has, and the composition may really crystallise or unmix.", "cell": "Number 2 of 6. One cell's values scatter about the glass's.", "atoms_in_the_cell": {"In": 20, "O": 66, "Sn": 18}, "structure": {"method": "A learned potential's quench, last relaxed in r²SCAN+rVV10 by our DFT code.", "cubic_cell_side_angstrom": 11.062, "positions_angstrom": {"In": [[5.65, 9.27, 10.54], [4.65, 0.76, 4.45], [2.13, 2.05, 9.87], [5.19, 2.04, 7.64], [3.1, 0.18, 1.46], [2.98, 7.74, 1.52], [2.98, 5.07, 4.2], [10.51, 7.44, 10.74], [8.84, 9.69, 2.95], [10.93, 4.64, 9.23], [7.41, 7.33, 8.63], [10.16, 1.26, 0.68], [4.33, 3.72, 1.29], [5.16, 5.25, 6.64], [1.3, 5.0, 1.01], [8.7, 1.52, 4.39], [2.45, 6.91, 7.59], [7.39, 4.12, 10.12], [6.78, 0.91, 1.56], [10.32, 2.03, 7.62]], "O": [[10.93, 1.11, 4.14], [3.39, 1.96, 0.47], [4.37, 7.64, 3.12], [0.64, 3.64, 7.6], [0.56, 9.61, 7.88], [3.75, 5.45, 8.22], [7.15, 9.85, 1.76], [1.0, 7.22, 6.21], [4.87, 4.67, 3.23], [7.09, 5.31, 5.2], [1.05, 1.2, 6.75], [5.76, 7.86, 1.06], [4.86, 9.67, 4.76], [2.6, 0.1, 9.09], [0.33, 6.62, 8.83], [2.53, 9.47, 2.77], [11.02, 2.89, 1.67], [1.95, 9.82, 5.27], [7.95, 10.63, 4.77], [8.92, 11.03, 10.58], [0.51, 9.38, 10.57], [3.34, 2.68, 8.29], [9.71, 6.62, 4.38], [2.63, 7.31, 9.87], [6.73, 2.34, 9.14], [9.48, 8.39, 9.04], [3.14, 8.99, 7.75], [8.68, 2.99, 0.35], [6.41, 1.9, 4.19], [5.39, 4.54, 10.68], [9.37, 7.89, 1.51], [1.96, 6.9, 3.67], [6.75, 5.35, 8.16], [9.09, 3.77, 8.63], [3.73, 3.94, 5.79], [7.14, 9.51, 8.87], [10.32, 5.32, 0.11], [2.44, 3.87, 2.43], [9.25, 8.79, 6.17], [1.34, 3.63, 4.88], [0.91, 0.37, 1.63], [10.76, 9.15, 3.46], [8.62, 3.39, 3.45], [7.66, 5.27, 2.1], [8.83, 0.72, 2.32], [6.78, 8.05, 6.55], [2.61, 1.11, 3.54], [7.37, 7.96, 3.51], [6.24, 3.39, 6.54], [0.96, 7.22, 1.23], [5.4, 7.56, 9.41], [10.98, 5.17, 2.67], [7.9, 6.36, 10.5], [6.19, 2.86, 1.7], [8.97, 6.25, 7.03], [3.76, 6.72, 5.74], [9.06, 0.2, 7.87], [3.56, 9.48, 0.21], [9.04, 2.69, 6.13], [6.02, 0.22, 10.72], [0.02, 1.26, 9.64], [4.98, 11.03, 2.45], [1.54, 3.98, 10.3], [6.42, 0.35, 7.34], [3.69, 1.01, 6.29], [3.38, 5.77, 0.8]], "Sn": [[8.08, 7.13, 5.28], [9.42, 4.23, 1.77], [2.31, 9.26, 9.65], [2.26, 10.7, 7.06], [8.04, 4.28, 6.91], [1.05, 10.62, 3.56], [5.71, 9.1, 2.97], [7.39, 0.47, 9.25], [11.05, 7.14, 3.09], [10.52, 7.71, 7.3], [7.55, 7.05, 1.31], [3.2, 8.34, 4.64], [7.61, 9.95, 6.66], [2.22, 2.9, 6.59], [4.28, 6.05, 10.04], [1.12, 2.53, 3.26], [10.32, 10.33, 9.26], [6.64, 3.86, 3.5]]}}, "density": {"method": "The volume that VASP's r²SCAN+rVV10 gave after the learned potential's quench.", "known_error": "It was 4% from the measured density (root mean square) in 45 oxide glasses and dense films.", "g_per_cm3": 6.73}, "thermal_conductivity": {"method": "Calculated by the harmonic theory of Allen and Feldman, in r²SCAN+rVV10 without spin, by our plane-wave PAW DFT code. That relaxed the cell's atoms again at its volume, to 0.003 eV/Å, and found its force constants by perturbation theory, at 500 eV and Γ. They were interpolated to 4×4×4 wavevectors, with the long-ranged forces of the Born charges. A mode's diffusivity sums its couplings to the others by the heat flux, and we gave that sum's delta function a Gaussian's standard deviation of 1 meV, which is four spacings of the lower half of the modes. The modes have Bose–Einstein statistics, and the structure is frozen at every temperature. Anharmonicity, the long free paths of sound waves, any electrons' heat and a film's interfaces are left out.", "known_error": "It usually reads low, and it failed its check on films. For about 55 bulk oxide glasses at room temperature, it gave a median 0.8 of the measured value, and 0.65 to 1.1 for eight in ten. About a quarter of those were measured as diffusivities, which we multiplied by our own heat capacities. For 19 oxide and nitride films the median was 0.8 too, but that range was 0.5 to 1.6, and it predicted the changes between one laboratory's films no better than assuming none. In–Zn and In–Ga–Zn oxides read 0.45 to 0.75, and no oxide of Hf or Zr could be checked. Other temperatures are nearly unchecked, and the cold values can be much lower still, as Si₃N₄'s was at 100 K.", "at_300_k_w_per_m_k": 0.749, "along_x_y_and_z_at_300_k_w_per_m_k": [0.767, 0.786, 0.693], "by_temperature_w_per_m_k": {"100 K": 0.413, "150 K": 0.545, "200 K": 0.638, "250 K": 0.703, "300 K": 0.749, "400 K": 0.804, "500 K": 0.834, "600 K": 0.852}}, "dielectric_response": {"method": "Perturbation theory in r²SCAN+rVV10 by our DFT code, on a shifted 2×2×2 mesh, with the ions' part from the harmonic modes at Γ. One soft mode can dominate that part in a cell.", "known_error": "These weren't themselves checked against measurements. In 356 oxide cells both constants were a median 2% above those of a method in VASP, whose static constant erred by about 25% against measured oxides. That one was 1.6 to 1.8 times too high for five of nine films with much La or Zr, and only 0.4 to 0.6 of the four highest measured constants, those of Nb₂O₅, SrTa₂O₆, LaLuO₃ and a bismuth borate.", "electronic_dielectric_constant": 4.4, "static_dielectric_constant": 15.9, "mean_born_charges_e": {"In": 3.35, "O": -2.11, "Sn": 4.0}}, "run_times": ["r²SCAN+rVV10 relaxation, perturbation theory with a field and Allen–Feldman sums in our DFT code (104 atoms): 761 s on 16 vCPUs (AMD EPYC)."]}